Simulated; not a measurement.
{"formula": "Ag9ZnAl2", "space_group": "P4/mmm", "property": "electric field gradients and quadrupole couplings", "method": {"name": "r²SCAN", "program": "dft", "known_error": "In our tests on 74 crystals, 83 quadrupole couplings of various elements lay typically 10% from the measured ones, and within 25% four times in five, though small ones can be far off."}, "notes": ["The gradients are for atoms at rest. Vzz is the tensor's principal value of largest size. A coupling is the size of eQVzz/h, for the isotope's tabulated quadrupole moment Q (Stone, IAEA, INDC(NDS)-0833, 2021). A site's number counts its element's sites in the structure's order."], "caution": "Some of these results are doubtful; see the notes after them.", "values": {"sites": {"Ag1": {"Vzz_1e21_V_per_m2": -3.12, "asymmetry": 0.0}, "Ag2": {"Vzz_1e21_V_per_m2": -3.25, "asymmetry": 0.02}, "Ag3": {"Vzz_1e21_V_per_m2": -3.14, "asymmetry": 0.0}, "Ag4": {"Vzz_1e21_V_per_m2": -3.37, "asymmetry": 0.08}, "Zn": {"Vzz_1e21_V_per_m2": 0.36, "asymmetry": 0.0, "isotope": "67Zn", "quadrupole_coupling_size_MHz": 1.07, "highest_NQR_line_MHz": 0.322}, "Al": {"Vzz_1e21_V_per_m2": -0.05, "asymmetry": 0.0, "Vzz_axis": "along c", "isotope": "27Al", "quadrupole_coupling_size_MHz": 0.192, "highest_NQR_line_MHz": 0.058}}}, "structure": {"cell": {"a": 4.049, "c": 12.152}, "sites": [["Ag", "1a", 0, 0, 0], ["Ag", "2e", 0, 0.5, 0.5], ["Ag", "2g", 0, 0, 0.3327], ["Ag", "4i", 0, 0.5, 0.1663], ["Zn", "1c", 0.5, 0.5, 0], ["Al", "2h", 0.5, 0.5, 0.333]], "relaxed_in": "r²SCAN", "starting_structure": "a calculated one from the Alexandria database"}, "ground_state": {"method": "r²SCAN", "program": "dft", "energy_above_hull_meV_per_atom": 44, "magnetic_order": "none"}, "notes_on_the_results": {"notes": ["At Al, a coarser mesh of k-points changes the gradient by 72%.", "By Löwdin's projections, Al's p orbital along the axis of Vzz holds 0.93 electrons, and the two across it 0.89 each on average. These counts move charge from anions to cations, so they compare only between sites with like neighbours, and to about 0.03 electron. In our tests an imbalance of under 0.2 electron followed the gradient poorly.", "At Ag1, Ag2, Ag3, Ag4 and Zn, a coarser mesh of k-points may change the gradient by up to a quarter, or by 0.04 × 10²¹ V/m² where it is small."]}, "run_times": {"this_property": ["r²SCAN single point with electric field gradients (12 atoms, 968 k-points): 11 s on 16 vCPUs (AMD EPYC).", "r²SCAN single point with electric field gradients (12 atoms, 432 k-points): 22 s on 4 vCPUs (Intel Xeon).", "r²SCAN single point (12 atoms, 432 k-points): 48 s on 4 vCPUs (Intel Xeon).", "Together these used 7.6 vCPU-minutes."]}}